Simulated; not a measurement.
{"property": "adsorption energy", "adsorbate": "Ta(NtBu)(NEt2)3", "adsorbate_name": "(tert-butylimido)tris(diethylamido)tantalum", "adsorbate_formula": "C16H39N4Ta", "surface": "bare TiN(100)", "series": ["Adsorption of compounds of Ta on bare TiN(100), changing the ligands", "Adsorption of Ta(NtBu)(NEt2)3 on the metals, nitrides and oxides that meet in selective deposition, changing the surface"], "definition": "The energy of the slab with one adsorbate, less those of the relaxed clean slab and the free adsorbate, so that a negative one means binding. It has no zero-point, thermal or spin–orbit term.", "method": "Plane-wave PAW DFT, with a dipole correction and Gaussian smearing of 0.2 eV, extrapolated to none. r²SCAN+rVV10 relaxed the slabs at a cutoff of 570 eV with a shifted 2×2 mesh, and their energies are single points with a shifted 3×3 mesh. rev-vdW-DF2 and vdW-DF2 each relaxed the lowest structure and its references again, with no search of its own (so a looser form may be lower in it) and with the slab scaled to its own lattice, at 510 eV (570 for vdW-DF2). The free adsorbate is in a box, at Γ with 0.01 eV of smearing, relaxed from a conformer that the learned potential OrbMol chose. The DFT code's cutoffs are the middle of a smooth edge, and its single points have its search for lower electronic states. The slab's runs have no spin.", "slab": "The slab was cut from the bulk crystal, with 4 atomic layers. The lowest 2 are held at the bulk's places. Its pattern was then repeated in a wider cell. Its cell has 80 Ti and 80 N, and one adsorbate on one side, which is 0.56 per nm².", "search": "The learned potential PET-MAD with D3 and another learned potential proposed poses from 240 starts and 48 further moves. DFT took a few steps in 10 trials, and went on to relax 5. The search was for the whole molecule, and didn't look for its reactions, whose products may lie much lower. Starts were put in contact, so a barrier may lie between the gas and a structure here.", "known_errors": "Against 5 measured energies of small molecules on RuO₂, IrO₂ and TiN, r²SCAN+rVV10 failed our check. It missed them by 0.47 eV on average (41% of their mean), mostly binding too strongly. The other methods' errors in the energies were 31% in rev-vdW-DF2, 17% in vdW-DF2 and 36% in RPBE. None of those adsorbates had Ta. Against the RPA on its own structures, on Cu, Ru, Mo and TiN, r²SCAN+rVV10 bound molecules more strongly by 0.42 eV on average (44%, in 38 cases), and atoms and radicals by 0.45 eV (12%, in 17). rev-vdW-DF2 did so by 21% and 13%. In 70 random cases, two searches that were at least as thorough as this one differed by over 0.05 eV in five (by up to 1.2 eV, or about 50%), and in a sixth only one of them found a minimum with the molecule whole. So a lower structure is missed in a few per cent or more. In 25 cases, 1.3 to 2 times the area moved the energy by 0.02 eV on average (1%), and 0.19 at most. On ten metallic faces two more held layers moved CO's and O's energies by 0.06 eV on average (2%), and by 0.13 at most. ", "in_r²SCAN+rVV10": {"geometry": {"about": "A bond here is a distance within 0.4 Å of the sum of two covalent radii, or 0.3 Å with H.", "binding": "3 of its N are each bonded to 1 Ti of the surface; its Ta is bonded to 1 N of the surface; 1 of its C is bonded to 1 Ti of the surface.", "bonds_to_the_surface": {"adsorbate N (which had bonds to 2 C and 1 Ta) to surface Ti (which had 5 N among its neighbours)": {"ang": [2.28, 2.38, 2.44], "bond_index_ICOBI": [0.35, 0.32, 0.29]}, "adsorbate Ta (which had bonds to 4 N) to surface N (which had bonds to 5 Ti)": {"ang": [2.39], "bond_index_ICOBI": [0.33]}, "adsorbate C (which had bonds to 1 C and 3 H) to surface Ti (which had 5 N among its neighbours)": {"ang": [2.74], "bond_index_ICOBI": [0.06]}}, "height_of_its_lowest_N_over_the_outermost_N_and_Ti_ang": 2.34, "its_most_changed_bonds_free_and_adsorbed_ang": {"Ta–N": [[1.984, 2.152], [2.0, 2.14], [2.015, 2.097], [1.782, 1.817]], "C–N": [[1.46, 1.492], [1.459, 1.488], [1.458, 1.48], [1.457, 1.477]], "C–C": [[1.518, 1.53], [1.534, 1.541], [1.524, 1.519], [1.534, 1.538]]}, "largest_move_in_the_slab_but_for_H_ang": {"N": 0.2}, "shortest_distance_to_its_periodic_images_ang": 3.81}, "parts_of_the_energy_eV": {"straining_the_slab": 0.75, "straining_the_adsorbate": 2.89, "between_its_periodic_images_without_the_slab": -0.02, "joining_the_two_in_those_shapes": -5.44}, "rVV10's_term_within_the_whole_eV": -1.67, "bader_charges_e": {"net_on_the_adsorbate's_atoms": -0.32, "at_its_closest_bonds_before_and_after": {"adsorbate Ta (which had bonds to 4 N)": [2.5, 2.4], "surface N (which had bonds to 5 Ti)": [-1.78, -1.89], "adsorbate N (which had bonds to 2 C and 1 Ta)": [-1.25, -1.21], "adsorbate C (which had bonds to 1 C and 3 H)": [0.03, -0.03]}}, "dipole_of_the_free_adsorbate_debye": 1.63, "work_function_clean_and_covered_eV": [2.79, 2.32], "d_band_centre_of_the_clean_site_from_the_fermi_level_eV": {"Ti": 0.83}, "other_relaxed_structures": [{"binding": "Its H is near enough to the surface's Ti for a long or partial bond.", "closest_bonds": ["adsorbate H (which had bonds to 1 C) to surface Ti (which had 5 N among its neighbours), 2.26 Å"], "energy_from_the_same_zero_eV": -1.56}], "structure": {"about": "In Å, from the slab's nearest atom, with z along the outward normal.", "cell_ang": [[13.359, 0.0, 0.0], [0.0, 13.359, 0.0], [0.0, 0.0, 30.0]], "adsorbate": ["Ta 0.86 -4.35 2.70", "C 2.09 -2.92 6.27", "C 0.99 -3.94 5.93", "C 1.29 -5.20 6.76", "C -0.35 -3.36 6.43", "N 0.93 -4.21 4.51", "H 3.07 -3.29 5.94", "H 2.14 -2.77 7.35", "H 1.91 -1.95 5.80", "H 1.32 -4.95 7.82", "H 2.27 -5.61 6.48", "H 0.54 -5.97 6.61", "H -1.15 -4.10 6.33", "H -0.63 -2.47 5.87", "H -0.28 -3.09 7.49", "C 1.99 -7.46 4.35", "C 2.23 -7.15 2.89", "N 2.48 -5.74 2.52", "C 3.67 -5.24 3.28", "C 4.88 -6.17 3.36", "H 1.12 -6.93 4.73", "H 2.84 -7.20 4.99", "H 1.82 -8.54 4.46", "H 1.38 -7.51 2.31", "H 3.08 -7.77 2.53", "H 3.36 -4.97 4.29", "H 3.99 -4.32 2.79", "H 4.70 -7.03 4.00", "H 5.71 -5.61 3.79", "H 5.17 -6.52 2.37", "C -1.50 -6.46 4.39", "C -1.37 -6.11 2.91", "N -1.25 -4.68 2.55", "C -2.24 -3.89 3.32", "C -3.69 -4.37 3.21", "H -1.38 -7.54 4.51", "H -2.48 -6.19 4.79", "H -0.74 -5.95 4.98", "H -2.20 -6.57 2.35", "H -0.47 -6.63 2.52", "H -1.95 -3.84 4.37", "H -2.22 -2.86 2.93", "H -3.81 -5.42 3.46", "H -4.30 -3.79 3.91", "H -4.08 -4.19 2.21", "C 0.09 -0.19 2.73", "C 0.41 -1.62 3.16", "N 1.45 -2.36 2.41", "C 2.80 -2.03 2.97", "C 3.10 -0.58 3.31", "H 0.93 0.29 2.22", "H -0.12 0.44 3.60", "H -0.81 -0.14 2.12", "H -0.52 -2.19 3.09", "H 0.68 -1.64 4.22", "H 2.94 -2.62 3.88", "H 3.54 -2.40 2.25", "H 4.12 -0.54 3.70", "H 3.07 0.08 2.44", "H 2.44 -0.18 4.08"], "nearest_atoms_of_the_slab": ["Ti 0.00 0.00 0.00", "Ti 1.35 -2.63 0.15", "N 3.38 -3.37 0.14", "N 2.02 -7.41 0.06", "N -2.01 -6.07 0.07", "N 4.70 -6.06 0.12", "N -3.34 -3.38 0.14", "Ti 2.69 -5.41 0.17", "N 0.68 -4.72 0.35", "N -2.01 0.64 0.14", "Ti -1.35 -4.10 0.17", "Ti -4.02 -5.39 -0.02", "Ti 4.04 -1.36 -0.02", "Ti 0.00 -6.76 -0.01", "N 2.04 -0.66 0.08", "N 0.68 1.98 0.14", "N -0.68 -2.02 0.16", "Ti 4.02 -8.07 -0.03", "Ti 2.69 1.31 -0.03", "Ti 6.69 -6.72 -0.02", "Ti -2.67 -8.06 -0.03", "N 4.69 0.64 0.14", "N -6.00 -4.71 0.15", "Ti -5.34 -2.70 -0.02", "Ti 1.35 -9.40 -0.03", "Ti -2.67 -1.38 -0.01", "Ti 5.36 -4.04 -0.01", "N -0.66 -8.72 0.16"]}}, "as_the_other_functionals_relaxed_it": {"rev-vdW-DF2": {"lattice_longer_by_percent": 0.1, "bond_from_its_N_to_Ti_ang": 2.29}, "vdW-DF2": {"lattice_longer_by_percent": 2.5, "binding": "2 of its N are each bonded to 1 Ti of the surface; its Ta is bonded to 1 N of the surface.", "bond_from_its_N_to_Ti_ang": 2.51}}, "orbital_levels_from_the_vacuum_eV": {"about": "An empty level within 1.2 eV of the vacuum is left out.", "r²SCAN+rVV10": {"free_adsorbate": {"highest_filled": -4.75}}}, "runs_below": "They are those on the slab with its adsorbate, and any that ran out of memory. The references' had like inputs, and are left out with their warnings. The first steps were stopped after six on purpose, which the DFT code can call a failure.", "run_times": ["relaxations with a learned potential, and not DFT (220 atoms): 70 s on one shared H100.", "search for poses with the learned potential PET-MAD-S 1.6.0 and D3 (220 atoms): 4,998 s on 16 vCPUs (AMD EPYC).", "r²SCAN+rVV10 first steps from several poses in the DFT code, 3 runs (220 atoms): 1,369 to 1,752 s each on 16 vCPUs (AMD EPYC, Intel Xeon).", "r²SCAN+rVV10 relaxation, 5 runs (220 atoms): 477 to 3,722 s each on 16 vCPUs (AMD EPYC, Intel Xeon).", "r²SCAN+rVV10 single point, 2 runs (220 atoms): 276 to 645 s each on 32 vCPUs (AMD EPYC).", "rev-vdW-DF2 relaxation (220 atoms): 750 s on 16 vCPUs (AMD EPYC).", "rev-vdW-DF2 single point (220 atoms): 139 s on 32 vCPUs (AMD EPYC).", "vdW-DF2 relaxation (220 atoms): 1,307 s on 16 vCPUs (AMD EPYC).", "vdW-DF2 single point (220 atoms): 207 s on 32 vCPUs (AMD EPYC).", "run in the DFT code that needed more memory: 37 s on 8 vCPUs (AMD EPYC)."]}